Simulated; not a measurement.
{"formula": "La2Cu2O2TeSe", "space_group": "P4mm", "property": "infrared spectrum", "method": {"name": "r²SCAN, from the harmonic vibrations at Γ and the Born charges", "program": "dft", "known_error": "In our tests of r²SCAN on 200 measured infrared and Raman lines of 41 crystals, half of the frequencies were within 1.6% and nine in ten within 7%, soft ones worst, but no intensity was compared with a measurement."}, "notes": ["By symmetry, the optical modes are 2B1, seen in Raman spectra alone; and 5A1 + 7E, seen in both Raman and infrared spectra.", "Only a few kinds of bond are examined in naming a mode's motion, so it may also stretch others.", "The lines are at their harmonic, transverse frequencies. Stability away from Γ wasn't calculated. Intensities are areas, averaged over directions and for a mole of the formula as it's written. A relative one has the largest as 100, and is null where symmetry forbids the line. Brackets give the direction of the field that is absorbed. Only the main shares of the kinetic energy are given.", "The values leave out spin–orbit coupling.", "The remaining notes are on the crystal's structure and ground state.", "r²SCAN binds monovalent Cu in oxides too weakly against divalent Cu and the metal, by about 0.1 eV for each Cu atom in our test against measurement. So it makes Cu₂O unstable against CuO and Cu, though the real one is stable.", "r²SCAN puts Cu's and Ag's filled d levels too high, so such a compound's gap is typically 0.6 to 1.1 eV too narrow, and can close.", "With spin–orbit coupling a gap in r²SCAN is usually too narrow, so it needn't be nearer the real one than the gap without."], "caution": "Some of these results are doubtful; see the notes after them.", "structure": {"cell": {"a": 4.117, "c": 9.111}, "sites": [["La", "1a", 0, 0, 0], ["La", "1b", 0.5, 0.5, 0.2658], ["Cu", "2c", 0.5, 0, 0.6597], ["O", "2c", 0.5, 0, 0.134], ["Te", "1a", 0, 0, 0.4768], ["Se", "1b", 0.5, 0.5, 0.8172]], "relaxed_in": "r²SCAN", "starting_structure": "a calculated one from the Open Quantum Materials Database"}, "values": {"infrared_active_lines": 12, "strongest_line_cm-1": 292, "its_intensity_km_per_mol": 2904, "total_intensity_km_per_mol": 5558, "highest_polar_longitudinal_frequency_cm-1": 526, "lines": [{"frequency_cm-1": 29, "symmetry": "E (⊥ c)", "relative_intensity": 0, "raman_active": true, "kinetic_energy": "Cu 65%, Se 17%, Te 16%"}, {"frequency_cm-1": 63, "symmetry": "E (⊥ c)", "relative_intensity": 2, "raman_active": true, "kinetic_energy": "La 44%, Cu 39%"}, {"frequency_cm-1": 83, "symmetry": "A1 (∥ c)", "relative_intensity": 3, "raman_active": true, "kinetic_energy": "La 50%, Cu 23%, Te 18%"}, {"frequency_cm-1": 101, "symmetry": "B1", "relative_intensity": null, "raman_active": true, "kinetic_energy": "Cu 100%"}, {"frequency_cm-1": 115, "symmetry": "E (⊥ c)", "relative_intensity": 10, "raman_active": true, "kinetic_energy": "Cu 36%, Te 27%, La 25%"}, {"frequency_cm-1": 120, "symmetry": "E (⊥ c)", "relative_intensity": 4, "raman_active": true, "kinetic_energy": "La 72%"}, {"frequency_cm-1": 138, "symmetry": "A1 (∥ c)", "relative_intensity": 4, "raman_active": true, "kinetic_energy": "Cu 53%, Te 41%"}, {"frequency_cm-1": 147, "symmetry": "E (⊥ c)", "relative_intensity": 1, "raman_active": true, "kinetic_energy": "Se 43%, Cu 29%, Te 22%", "motion": "stretches Cu–Se"}, {"frequency_cm-1": 156, "symmetry": "A1 (∥ c)", "relative_intensity": 2, "raman_active": true, "kinetic_energy": "Se 69%, Te 17%", "motion": "stretches Cu–Se"}, {"frequency_cm-1": 192, "symmetry": "A1 (∥ c)", "relative_intensity": 0, "raman_active": true, "kinetic_energy": "La 88%"}, {"frequency_cm-1": 292, "symmetry": "E (⊥ c)", "relative_intensity": 100, "raman_active": true, "kinetic_energy": "O 91%", "motion": "stretches La–O"}, {"frequency_cm-1": 298, "symmetry": "B1", "relative_intensity": null, "raman_active": true, "kinetic_energy": "O 100%", "motion": "stretches La–O"}, {"frequency_cm-1": 418, "symmetry": "E (⊥ c)", "relative_intensity": 0, "raman_active": true, "kinetic_energy": "O 100%", "motion": "stretches La–O"}, {"frequency_cm-1": 426, "symmetry": "A1 (∥ c)", "relative_intensity": 65, "raman_active": true, "kinetic_energy": "O 92%", "motion": "stretches La–O"}]}, "ground_state": {"method": "r²SCAN", "program": "dft", "energy_above_hull_meV_per_atom": 9, "magnetic_order": "none"}, "notes_on_the_results": {"notes": ["The Born charges, as means over directions and each element's atoms, are 4.77 for La, 0.84 for Cu, −3.38 for O, −2.09 for Te and −2.35 for Se. A line's dipole needn't follow from the mean Born charges, since their principal values run from 0.51 to 1.09 for Cu and from −2.62 to −1.83 for Se.", "The stiffness against its softest strain is too small, or too uncertain, to tell whether the structure is mechanically stable."]}, "run_times": {"this_property": ["r²SCAN DFPT Γ-point phonons, permittivity and Born charges with their ground state (8 atoms, 100 k-points, 324-point k-mesh for the density and further k-points of its own for the field's response): 38 s on 16 vCPUs (AMD EPYC)."]}}